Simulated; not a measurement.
{"formula": "C6H3Li2N3O7", "space_group": "P2_1", "property": "band gap under pressure", "method": {"name": "r²SCAN+rVV10, from cells of slightly less and more volume with the shape and atoms relaxed, at 0 K", "program": "dft", "known_error": "In our tests of r²SCAN on nine mostly stiff crystals without moments, the gap's dE/d ln V was on average 1.0 eV from the measured one and its dE/dP 7 meV per GPa, though a soft crystal's error per GPa can be many times that."}, "notes": ["The remaining notes are on the crystal's structure and ground state.", "The gap in r²SCAN+rVV10 is typically 20 to 30% too narrow, by our tests."], "caution": "Some of these results are doubtful; see the notes after them.", "structure": {"cell": {"a": 4.637, "b": 15.447, "c": 5.984, "beta": 96.22}, "sites": [["Li", "2a", 0.1692, 0, 0.3032], ["Li", "2a", 0.2663, 0.9301, 0.8617], ["C", "2a", -0.0008, 0.261, 0.0615], ["C", "2a", 0.1037, 0.1764, 0.1024], ["C", "2a", 0.0597, 0.3234, 0.8754], ["C", "2a", 0.1444, 0.6689, 0.5857], ["C", "2a", 0.2541, 0.7518, 0.6304], ["C", "2a", 0.2954, 0.1227, 0.9631], ["O", "2a", 0.0812, 0.8911, 0.1407], ["O", "2a", -0.0097, 0.4705, 0.4049], ["O", "2a", 0.3112, 0.0446, 1.0066], ["O", "2a", 0.2507, 0.3038, 0.744], ["O", "2a", 0.4282, 0.1602, 0.8147], ["O", "2a", 0.3659, 0.4154, 0.2729], ["O", "2a", 0.4146, 0.491, 0.5815], ["N", "2a", -0.0278, 0.6321, 0.7203], ["N", "2a", 0.1824, 0.7961, 0.8049], ["N", "2a", 0.2616, 0.4588, 0.4197], ["H", "2a", 0.2006, 0.6321, 0.4426], ["H", "2a", 0.3428, 0.2367, 0.7814], ["H", "2a", 0.4002, 0.7832, 0.5257]], "relaxed_in": "r²SCAN+rVV10", "starting_structure": "a measured one from the Crystallography Open Database"}, "values": {"gap_slope_with_pressure_meV_per_GPa": -6.9, "gap_slope_with_log_volume_eV": 0.14, "least_direct_gap_slope_with_log_volume_eV": null, "hydrostatic_bulk_modulus_GPa": 19.7}, "ground_state": {"method": "r²SCAN+rVV10", "program": "dft", "energy_above_hull_meV_per_atom": 351, "band_gap_eV": 2.84, "magnetic_order": "none"}, "notes_on_the_results": {"notes": ["With 2% less and more volume (steps of 0.02 in ln V), and the shape and atoms relaxed, the pressure changes by +0.42 and −0.37 GPa, which is a bulk modulus of 19.7 GPa. Each 1% of volume changes a by 0.14%, b by 0.43% and c by 0.42%, and the angles too.", "The r²SCAN+rVV10 gap changes by −3 meV when squeezed and by +2 meV when stretched, so dE/d ln V is 0.14 eV and dE/dP is −6.9 meV per GPa.", "The least direct gap changes by −24 meV when squeezed and by +15 meV when stretched. Those make no single slope. The squeezed side alone gives a dE/d ln V of 1.20 eV and the stretched side 0.77, and neither counts as a result.", "A slope of under 1 eV in the volume is within the method's error, so even its sign is unsure.", "The remaining notes are on the crystal's structure and ground state.", "Its volume ends 5% smaller than in the measured structure from which it began."]}, "run_times": {"this_property": ["r²SCAN+rVV10 relaxation in a fixed cell, 9 runs (42 atoms, 96 k-points): from 32 s (3 steps) to 98 s (9 steps) on 16 vCPUs (AMD EPYC), summing to 9.7 min.", "r²SCAN+rVV10 single point with band energies, 3 runs (42 atoms, 20 k-points): from 17 s (bands at 59 k-points) to 23 s (bands at 54 k-points) on 16 vCPUs (AMD EPYC), summing to 59 s.", "Together these used 2.8 vCPU-hours."]}}